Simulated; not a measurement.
{"formula": "Y3Nb2Al9", "space_group": "Immm", "property": "optical response and colour of a metal", "method": {"name": "r²SCAN", "program": "dft", "known_error": "In our tests on 21 metals, its reflectance near 633 nm missed the measured one by 4 percentage points in the median, but by 19 to 28 in copper, TiN and AuAl₂, and in an earlier test by 38 in VN."}, "notes": ["The spectrum is that of independent particles, without local fields or spin–orbit coupling. The free electrons' damping isn't calculated, but taken as 0.1 eV. The transitions between bands are smeared by 0.1 eV, and their lifetimes, which would smooth peaks and dips, are left out.", "A reflectance is a flat surface's at normal incidence, and the colour is that of its mirror reflection in daylight. They and ε are means over polarisations. The film is free-standing and has that mean ε, and the sunlight is AM1.5G. The sphere is far smaller than the wavelength, and a value for a range is a mean over photon energy. The dip is the lowest clear local minimum from 390 to 750 nm, and its place is only rough.", "The lowest plasmon is taken as the first energy at which ε₁ rises through zero with an ε₂ under 2, or under 5 if that zero is sharp. The strongest peak of energy loss can lie far higher. Over 8 eV ε₁ often grazes zero, so the plasmon can be many eV wide, and another zero could have counted. Its energy hasn't been tested against measurement."], "structure": {"cell": {"a": 4.278, "b": 9.662, "c": 13.378}, "sites": [["Y", "2a", 0, 0, 0], ["Y", "4i", 0, 0, 0.2995], ["Nb", "4h", 0, 0.1853, 0.5], ["Al", "2d", 0.5, 0, 0.5], ["Al", "8l", 0, 0.2819, 0.1348], ["Al", "8l", 0, 0.3632, 0.3416]], "relaxed_in": "r²SCAN", "starting_structure": "a calculated one from the Alexandria database"}, "values": {"unscreened_plasma_energy_of_free_electrons_eV": 2.0, "least_unscreened_plasma_energy_over_polarisations_eV": 1.61, "polarisation_of_plasmon_and_onset": "along a", "lowest_plasmon_eV": 15.01, "interband_onset_eV": null, "reflectance_percent": {"450 nm": 51, "550 nm": 52, "633 nm": 52, "650 nm": 53}, "permittivity_at_633_nm": {"ε1": 3.8, "ε2": 21}, "dip_in_reflectance": {"wavelength_nm": 400, "reflectance_percent": 47}, "interband_ε2": {"0.5 eV": 61, "0.75 eV": 42, "1 eV": 31, "1.25 eV": 28, "1.5 eV": 25, "2 eV": 21, "3 eV": 14, "5 eV": 9.8}, "colour_CIELAB": {"L*": 77, "a*": -1, "b*": 1, "C*": 1}, "sunlight_absorbed_by_an_opaque_piece_percent": 45, "daylight_through_a_10_nm_film_percent": 21, "width_of_hyperbolic_range_eV": 0.0, "absorption_of_a_small_sphere_in_water_um2_per_um3": {"400 to 700 nm": 14, "700 to 1350 nm": 4.9}, "mean_interband_ε2_from_800_to_2500_nm": 35}, "ground_state": {"method": "r²SCAN", "program": "dft", "energy_above_hull_meV_per_atom": 111, "magnetic_order": "none"}, "notes_on_the_results": {"notes": ["The free electrons' plasma energy is 2.00 eV (2.4 along a, 1.9 along b and 1.6 along c). The plasmon is given for light polarised along a, where the crystal conducts best. That polarisation's ε₁ first rises through zero at 1.00 eV, but with an ε₂ of 30 that is too damped to count as a plasmon. The lowest zero that is sharp, or has little loss, is the plasmon at 15.01 eV.", "For light polarised along a, the ε₂ of the transitions between bands is already over 1 at 0.3 eV, the lowest energy that is looked at, so no onset is given. A clear window, in which it stays under 1 just above the plasmon, is looked for only where the plasmon lies under 5 eV.", "The absorption of a small sphere of it in water has no strong, clear peak between 0.5 and 5 eV, but rises to 54 μm² per μm³ by 5 eV. The sphere's plasmon needs ε₁ near −3.5 and a small ε₂.", "From 2.39 eV to 3.74 eV, ε₁ is negative for one polarisation and positive for another, and that is the widest of several such stretches. But to count as hyperbolic it has to be larger in size than ε₂ in both, and no such range is 0.05 eV wide. Within that stretch it comes nearest at 3.53 eV, where ε is −2.1 + 14i along a, 0.51 + 13i along b and 2.5 + 16i along c."]}, "run_times": {"this_property": ["r²SCAN single point with independent-particle optics (14 atoms, 288 k-points, 144-point k-mesh for the optics, 149 bands, k·p interpolation between the k-points): 35 s on 16 vCPUs (AMD EPYC)."]}}